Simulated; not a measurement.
{"material": "amorphous Nb₅₈La₄₂ oxide", "family": "optical oxide films and glasses", "design": {"base": "Nb", "second": "La", "second_percent": 42, "third": null, "third_percent": 0, "fourth": null, "fourth_percent": 0}, "nominal_atomic_percent": {"La": 13.64, "Nb": 18.83, "O": 67.53}, "method": "One cell of this glass, which learned potentials quenched from the melt and DFT then relaxed. One cell's values scatter about the glass's. Springs kept the hot anions from pairing. So fast a quench leaves more disorder than a real glass has, and the composition may really crystallise or unmix. VASP then calculated the cells in r²SCAN+rVV10 at one k-point, without spin. A cell counts as relaxed if no force is over 0.15 eV/Å. A learned potential proposes how the ions follow a strain or a field, and directions in which it slides are pinned. That can leave one cell's modulus a fifth too high. The moduli are Voigt's averages, an upper bound. Neighbours are counted within 1.32 times the cation's usual distance to its three nearest anions, and their means are over the cations. The mean bond length averages each kind of bond's median. The formation energy is from the elements' crystals and molecules, whose runs had their own cutoff and k-meshes, with no correction. The electrons' responses are plain r²SCAN's. The spectrum is of independent electrons on a finer mesh, with the empty bands raised by HSE06's shift. Tauc's line is fitted where α is 30,000 to 200,000 per cm, and no gap is given where it ends well below the cells' lowest transitions. The index is at 633 nm, from ε∞ in a finite field, with that spectrum's dispersion.", "check_against_measurements": {"summary": "Against measurements on dense films and bulk glasses of oxides and oxynitrides, this method's mean error, and its root-mean-square error in a change, were: density 1% low and 5% (45 cases); Young's modulus 18% low and 21% (29 cases); index 1% high and 3% (34 cases); dielectric constant κ 3% low and 37% (76 cases); Tauc gap 13% low and 23% (31 cases, and 1 with no value). Over amorphous materials of all sorts, they were 1% high and 2% for 50 bond lengths, and 1% high and 13% for 53 coordination numbers. No formation energy or thermal conductivity was compared.", "properties": {"density": {"bar": "met", "least_change_taken_as_resolved": "12%"}, "Young's modulus": {"bar": "missed, with an error in a change of 21% (23% among films), against a bar of 11% and 64% for predicting no change", "least_change_taken_as_resolved": "26%"}, "refractive index": {"bar": "missed, with an error in a change of 4.1% among films, against a bar of 3.5% and 19% for predicting no change", "least_change_taken_as_resolved": "7%"}, "dielectric constant κ": {"bar": "missed, with an error in a change of 37% (45% among films), against a bar of 15% and 90% for predicting no change", "least_change_taken_as_resolved": "57%"}, "Tauc gap": {"bar": "missed, with an error in a change of 23%, against a bar of 9% and 39% for predicting no change", "least_change_taken_as_resolved": "26%"}, "mean bond length": {"bar": "missed, with an error in a change of 2.7% among films, against a bar of 2% and 22% for predicting no change", "least_change_taken_as_resolved": "4%"}, "mean coordination number": {"bar": "missed, with an error in a change of 13% (15% among films), against a bar of 10% and 69% for predicting no change", "least_change_taken_as_resolved": "17%"}}}, "known_limit": "In the comparison with measurements, five of nine films with much La or Zr had a calculated κ of 1.6 to 1.8 times the measured one, though two of LaLuO₃ had a third too little. So a rise in κ that comes from adding either may not be real.", "atoms_in_the_cell": {"La": 13, "Nb": 19, "O": 67}, "density_g_per_cm3": 5.54, "youngs_modulus_gpa": 84.681, "mean_coordination": 6.812, "mean_bond_length_angstrom": 2.246, "formation_energy_ev_per_atom": -3.265, "bulk_modulus_gpa": 80.225, "shear_modulus_gpa": 31.978, "failures": [], "structure_from_the_learned_potential": {"cubic_cell_side_angstrom": 11.363, "positions_angstrom": {"La": [[10.9, 9.389, 9.998], [7.832, 3.083, 7.042], [2.871, 10.988, 8.467], [2.909, 4.998, 6.002], [7.219, 0.233, 4.574], [10.084, 5.319, 10.592], [3.433, 9.725, 0.92], [2.915, 5.163, 1.351], [8.836, 2.166, 1.694], [0.961, 10.643, 3.86], [8.123, 9.687, 1.075], [2.739, 3.438, 9.31], [11.309, 4.875, 3.488]], "Nb": [[2.926, 7.845, 3.621], [4.151, 1.536, 5.73], [7.852, 11.106, 8.953], [3.061, 1.884, 2.612], [0.887, 8.009, 6.904], [6.036, 5.816, 8.015], [5.673, 8.667, 9.833], [9.933, 10.749, 6.505], [5.725, 3.391, 3.449], [10.555, 2.141, 9.511], [8.021, 6.012, 2.477], [10.946, 4.767, 7.07], [11.123, 7.723, 1.567], [2.053, 7.249, 9.609], [10.867, 2.189, 5.435], [6.43, 4.201, 11.007], [1.312, 1.005, 0.029], [6.249, 7.622, 5.167], [5.421, 1.149, 11.202]], "O": [[9.914, 10.217, 4.788], [9.118, 1.291, 5.873], [7.382, 2.577, 3.761], [8.102, 0.161, 2.464], [0.546, 5.87, 1.346], [10.601, 9.58, 1.27], [9.3, 4.476, 2.378], [8.576, 9.683, 10.128], [5.001, 5.178, 0.048], [6.656, 2.671, 0.848], [10.562, 2.712, 7.679], [1.517, 9.193, 8.449], [7.528, 7.513, 1.634], [8.115, 10.553, 7.04], [9.618, 5.17, 8.254], [1.521, 8.081, 11.204], [3.232, 9.705, 3.366], [0.029, 6.41, 6.118], [5.987, 1.643, 6.152], [0.267, 7.063, 9.039], [7.066, 0.246, 10.942], [10.641, 9.155, 7.315], [3.826, 11.231, 6.377], [6.729, 5.073, 6.502], [2.488, 5.611, 10.332], [9.114, 2.907, 10.324], [6.48, 9.297, 4.585], [1.819, 0.436, 1.89], [1.872, 3.343, 2.68], [5.045, 2.691, 10.191], [10.087, 7.473, 11.311], [3.291, 2.577, 7.041], [5.737, 9.173, 0.227], [4.44, 0.667, 1.387], [1.142, 8.393, 2.789], [6.526, 7.055, 9.562], [7.872, 5.175, 0.374], [4.671, 3.838, 4.91], [6.153, 7.603, 7.034], [3.827, 8.422, 9.66], [9.931, 6.993, 2.812], [7.41, 1.467, 8.645], [9.901, 0.213, 8.767], [6.368, 5.028, 2.734], [4.447, 7.169, 4.765], [10.812, 1.146, 0.068], [2.409, 7.048, 7.482], [0.829, 3.615, 5.489], [1.273, 4.609, 7.839], [9.766, 3.959, 5.628], [1.735, 10.629, 10.859], [7.625, 6.657, 4.316], [3.607, 7.434, 1.969], [4.336, 3.333, 2.1], [0.253, 0.49, 6.092], [0.277, 3.541, 10.151], [4.867, 1.494, 3.768], [6.184, 10.053, 8.707], [1.586, 8.789, 5.398], [6.877, 4.429, 9.095], [1.332, 1.322, 9.399], [2.121, 6.053, 3.926], [10.745, 2.0, 3.633], [4.318, 11.33, 10.223], [2.489, 1.286, 4.338], [4.317, 5.237, 8.03], [2.518, 2.431, 0.257]]}}, "structure_relaxed_by_dft": {"cubic_cell_side_angstrom": 11.165, "positions_angstrom": {"La": [[10.733, 9.328, 9.685], [7.497, 3.128, 6.522], [2.996, 10.681, 8.332], [2.932, 4.903, 5.889], [6.985, 0.083, 4.4], [10.051, 5.16, 10.632], [3.222, 9.65, 0.84], [2.904, 5.183, 1.373], [8.811, 2.105, 1.744], [0.732, 10.439, 3.536], [8.083, 9.535, 0.873], [3.158, 3.438, 9.216], [11.135, 4.872, 3.567]], "Nb": [[3.075, 7.81, 3.628], [4.065, 1.43, 5.588], [7.414, 10.914, 8.505], [2.884, 1.902, 2.501], [0.81, 7.797, 6.697], [6.001, 5.827, 8.077], [5.696, 8.64, 9.599], [9.667, 10.427, 6.276], [5.723, 3.357, 3.354], [9.658, 1.853, 9.355], [7.931, 6.032, 2.496], [10.828, 4.512, 7.135], [11.007, 7.679, 1.519], [2.049, 7.143, 9.39], [10.721, 2.026, 5.385], [6.525, 4.061, 10.842], [1.172, 1.302, 10.845], [6.235, 7.37, 5.36], [5.42, 1.077, 11.162]], "O": [[9.578, 9.941, 4.545], [8.948, 1.198, 5.769], [7.368, 2.564, 3.835], [7.818, 0.13, 2.284], [0.5, 5.783, 1.24], [10.461, 9.549, 1.565], [9.197, 4.445, 2.303], [7.793, 9.295, 9.506], [4.913, 4.834, 11.041], [6.488, 2.657, 1.094], [10.419, 2.491, 7.701], [1.401, 9.047, 8.19], [7.392, 7.577, 1.752], [7.767, 10.285, 6.71], [9.524, 4.945, 8.326], [1.468, 8.02, 10.983], [3.222, 9.652, 3.349], [0.073, 6.109, 6.014], [5.906, 1.399, 6.161], [0.256, 6.904, 8.868], [7.058, 0.298, 10.635], [10.288, 8.803, 7.091], [3.685, 10.925, 6.142], [6.76, 5.443, 6.424], [2.426, 5.538, 10.19], [8.612, 2.951, 10.521], [6.353, 8.984, 4.61], [1.622, 0.582, 1.662], [1.693, 3.379, 2.619], [5.288, 2.463, 9.926], [9.85, 7.547, 11.122], [3.358, 2.591, 6.863], [5.648, 9.142, 0.174], [4.337, 0.663, 1.519], [1.348, 8.288, 2.545], [6.336, 6.897, 9.688], [7.755, 5.284, 0.373], [4.959, 3.86, 4.96], [6.02, 7.711, 7.259], [3.783, 8.35, 9.455], [9.874, 6.944, 2.829], [7.794, 1.633, 8.428], [9.568, 11.111, 8.461], [6.277, 5.039, 2.671], [4.433, 6.984, 4.892], [10.292, 0.659, 10.816], [2.395, 6.921, 7.306], [0.865, 3.441, 5.499], [1.337, 4.429, 7.885], [9.621, 3.804, 5.59], [1.488, 10.587, 10.491], [7.638, 6.553, 4.321], [3.789, 7.382, 1.999], [4.173, 3.379, 2.18], [0.209, 0.273, 5.964], [0.001, 2.899, 10.327], [4.845, 1.498, 3.74], [5.64, 10.261, 8.387], [1.468, 8.558, 5.172], [6.849, 4.322, 8.88], [1.841, 1.464, 9.087], [2.172, 6.011, 3.815], [10.585, 1.778, 3.578], [4.184, 11.157, 10.269], [2.379, 1.297, 4.226], [4.302, 5.193, 7.901], [2.54, 2.533, 0.25]]}}, "run_times": ["melt and quench on the learned potential PET-MAD-S 1.6 (with VASP's single points, to correct its pressure), 6 runs (98 to 99 atoms): 4,306 to 5,817 s each on 4 vCPUs (AMD EPYC, Intel Xeon).", "r²SCAN+rVV10 relaxation in VASP, 6 runs (98 to 99 atoms): 620 to 1,667 s each on 16 vCPUs (AMD EPYC, Intel Xeon).", "r²SCAN response to a field in VASP, 4 runs (98 to 99 atoms): 2,104 to 5,361 s each on 16 vCPUs (AMD EPYC, Intel Xeon).", "r²SCAN+rVV10 force constants in VASP, 4 runs (98 to 99 atoms): 882 to 1,532 s each on 16 vCPUs (AMD EPYC, Intel Xeon).", "r²SCAN+rVV10 elastic constants in VASP, 6 runs (98 to 99 atoms): 1,199 to 1,968 s each on 16 vCPUs (AMD EPYC, Intel Xeon).", "HSE06 levels in VASP, 4 runs (98 to 99 atoms): 277 to 395 s each on 16 vCPUs (AMD EPYC, Intel Xeon).", "r²SCAN optical spectrum in VASP, 4 runs (98 to 99 atoms): 899 to 1,698 s each on 16 vCPUs (AMD EPYC, Intel Xeon).", "r²SCAN response to a field in VASP (again, by damped steps, as the Born charges had missed their sum rule), 2 runs (98 to 99 atoms): 2,853 to 5,735 s each on 16 vCPUs (AMD EPYC, Intel Xeon)."]}